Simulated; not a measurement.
{"formula": "CsAgPaTe4", "space_group": "P2_1/m", "property": "orbital make-up of the electronic states", "method": {"name": "r²SCAN+rVV10, with Löwdin's projections of the states", "program": "our DFT code", "known_error": "In our tests on 61 crystals, our DFT code and VASP agreed within 0.05 eV on a centre and 1 point on a share nine times in ten, but another choice of orbitals often changes a share by 10 to 60% of itself, and typically moves a centre by 0.1 eV, or by 0.3 for an early metal's d and 0.7 for a metal's p."}, "notes": ["Our DFT code projects the states on free atoms' orbitals, made orthogonal by Löwdin's method, and our own script averages over energy, so counts and shares are approximate.", "A shell's centre is the mean energy of the middle 80% of its filled states, over all its element's atoms, and its marks are the means around their 10% and 90% points. Its count includes its share of the bonds, so a formally empty shell has one too.", "Energies are from the Fermi level, and states are counted down to −12 eV, or −17 for Cs 5p, Pa 6d, Te 5s and Te 5p. A shell may have gaps between its marks, so its centre is a mean and needn't be a level. Weight in a distant band can pull a mark far out, and the centre too.", "In reality the 5f states of Pa are much changed by spin–orbit coupling and by correlation, which are left out, so their figures are only a rough guide.", "Densities of states are of both spins, and are converged to about 5%, except beside narrow peaks and in dips. Those at the Fermi level are averaged over about 0.1 eV, so beside a steep edge they take in its tail.", "The empty d shell of Cs isn't projected on, though those of Ca, Sr and Ba are. So the other atoms' figures take in part of that weight, and can read up to about a fifth higher than they would beside one of those three.", "The rest of the states lies in shells that aren't named, such as most elements' outer s, or in no orbital, as between the atoms. Most metals' empty p shells aren't projected on, so their neighbours' counts and shares take in part of that weight.", "The d shell of Pa is wide enough to take in part of the neighbours' states, so its weight in the filled states and at the Fermi level can be too high.", "These states are calculated without spin–orbit coupling, which would split Cs 5p and Te 5p.", "The remaining notes are on the crystal's structure and ground state.", "Few compounds of Pa have been made, so a missing competing phase is likelier than usual.", "DFT can miss strong correlation in the 5f bands of protactinium, so the real states at the Fermi level may be quite different."], "values": {"filled_shells": {"Cs 5p": {"electrons_per_atom": 6.0, "centre_eV": -9.22, "lower_mark_eV": -9.5, "upper_mark_eV": -9.0}, "Ag 4d": {"electrons_per_atom": 9.8, "centre_eV": -4.96, "lower_mark_eV": -5.5, "upper_mark_eV": -3.2}, "Pa 6d": {"electrons_per_atom": 2.9, "centre_eV": null, "lower_mark_eV": null, "upper_mark_eV": -1.5}, "Pa 5f": {"electrons_per_atom": 1.8, "centre_eV": -1.53, "lower_mark_eV": -3.4, "upper_mark_eV": -0.4}, "Te 5s": {"electrons_per_atom": 1.8, "centre_eV": -11.26, "lower_mark_eV": -12.4, "upper_mark_eV": -8.1}, "Te 5p": {"electrons_per_atom": 4.4, "centre_eV": -2.72, "lower_mark_eV": -5.1, "upper_mark_eV": -1.1}}, "states_at_the_fermi_level_per_eV_per_atom": 0.19, "mean_states_per_eV_per_atom_in_ranges_from_the_fermi_level": {"−1.5 to 0 eV": 0.52, "−0.3 to 0 eV": 0.13, "0 to 0.3 eV": 0.68, "0 to 1.5 eV": 1.35}, "shares_at_the_fermi_level_percent": {"Pa 5f": 69, "Te 5p": 23, "Pa 6d": 4, "Ag 4d": 1, "Te 5s": 1, "the rest": 2}, "states_at_the_fermi_level_per_eV_per_atom_of_its_element": {"Ag 4d": 0.016, "Pa 6d": 0.05, "Pa 5f": 0.91, "Te 5s": 0.004, "Te 5p": 0.077}}, "structure": {"cell": {"a": 7.691, "b": 6.301, "c": 10.445, "beta": 110.38}, "sites": [["Cs", "2e", 0.1977, 0.25, 0.0489], ["Ag", "2e", 0.7311, 0.25, 0.685], ["Pa", "2e", 0.2755, 0.25, 0.5606], ["Te", "2e", 0.5321, 0.25, 0.8499], ["Te", "2e", 0.5565, 0.25, 0.407], ["Te", "4f", 0.0294, 0.5102, 0.6904]], "relaxed_in": "r²SCAN+rVV10", "starting_structure": "a calculated one from the Alexandria database"}, "ground_state": {"method": "r²SCAN+rVV10", "program": "our DFT code", "energy_above_hull_meV_per_atom": 41, "magnetic_order": "none"}, "notes_on_the_results": {"notes": ["Part of Pa 6d lies far down, among the s bands, which pull its lower mark down to −11.1 eV, and can pull its centre too, which comes out at −3.96 eV, so neither is given as a value.", "Within 1.5 eV of the Fermi level the density of states, per eV and atom and averaged over about 0.1 eV, is highest (3.64) at +0.40 eV. It stays above half of that from +0.28 to +0.88 eV. Within 1.5 eV of the Fermi level it is lowest (0.11) at −0.30 eV.", "The remaining notes are on the crystal's structure and ground state.", "Spin–orbit coupling takes the ground state's density of states at the Fermi level from 0.19 to 0.33 per eV per atom."]}, "run_times": {"this_property": ["Our DFT code, r²SCAN+rVV10 single point with density of states (14 atoms, 120 k-points, 693-point k-mesh for the density of states): 2.0 min on 16 vCPUs (Intel Xeon)."]}}